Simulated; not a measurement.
{"title": "A matched pair for the selective deposition of Ru: Ru(EtCp)₂, with SiMe₃(NMe₂) as the inhibitor, on oxidised Ru and on SiOCH", "precursor": "Ru(EtCp)₂ [bis(ethylcyclopentadienyl)ruthenium]", "inhibitor": "SiMe₃(NMe₂) [(dimethylamino)trimethylsilane]", "co-reactant": "H₂ [hydrogen]", "series": ["Selective deposition: Ru(EtCp)₂ [bis(ethylcyclopentadienyl)ruthenium], after SiMe₃(NMe₂) [(dimethylamino)trimethylsilane], on two surfaces. The first is each member in turn, and the second is methylated amorphous SiO₂ (a model of SiOCH), with 2.8 Si–CH₃ and 1.4 OH per nm²", "Selective deposition: Ru(EtCp)₂ [bis(ethylcyclopentadienyl)ruthenium], after each inhibitor, on two surfaces. The first is a disordered RuO₂ layer on Ru(0001), with 3.8 OH per nm² (a model of ruthenium's native oxide), and the second is methylated amorphous SiO₂ (a model of SiOCH), with 2.8 Si–CH₃ and 1.4 OH per nm²"], "method": "Plane-wave PAW DFT, on periodic slabs. Learned potentials quenched any glass and proposed the poses and paths, and r²SCAN+rVV10 refined the lowest, so it gives the structures, bond lengths and charges. The other functionals' energies are single points on those structures, with hybrids only where the slab has a gap. A lower pose or path may exist, and only a few sorts of first reaction were searched. On a layer those were up to three sorts at what is left of the surface, and one attack on the inhibitor.", "known_errors": "Such calculations failed our test of whether they predict a measured selectivity. A kinetic rule, which we fixed beforehand, turned their energies into a call of growth on one surface, on the other, or with no selectivity. It was right for 22 of 50 published cases (44%), where always saying “no selectivity” is right for 25. Of the 25 selective cases it got 6 and had 3 backwards, and it called 9 of the other 25 selective. Where all the functionals agreed it was right for 19 of 38. On 24 further cases it got 11, as does that same guess. This tests the slabs, the energies and that rule together, and says nothing of any one energy's accuracy. The simpler comparisons of rates that are given here weren't tested themselves, and neither they nor the methods' agreement should be read as a forecast of whether or where a film grows. Each surface is one small, ideal patch, which is taken to stay as it is. A rate is that of the most reactive site that was found, however scarce, so a face with few such sites can seem as reactive as one with many. Steps, grain boundaries, dirt, later reactions, the precursor's decomposition in the gas and the growth of nuclei are left out, so a ratio of first steps' rates isn't a film's selectivity. This method's transition states missed our check against measurements: r²SCAN+rVV10 put 18 of 19, mostly of small molecules on silicon and metals, lower against the gas than experiments do, and was off by 0.38 eV on average (76% of their mean size, or 3.7 decades in a rate at 250 °C), and rev-vdW-DF2 by 0.30 eV (59%). A second check judged r²SCAN+rVV10's mean errors by pass marks that we fixed beforehand. Its measurements are mostly of small molecules, and its desorptions mostly of weakly bound ones, near 200 K. The 55 free-energy barriers to desorption from metals were 22% off, mostly too high, which passes, but is no better than guessing one value for all (rev-vdW-DF2 was 30% off, mostly too low, and misses). Without Au and Ag r²SCAN+rVV10's error is 32%, which would miss. The 31 on bare oxides and graphite were 18% off, which passes (rev-vdW-DF2 was 29% off, and misses). The 20 prefactors of desorption were 1.5 decades off, mostly too high, which only just passes, but is no better than guessing one value for all. The 16 free-energy barriers to a first reaction on metals were 26% off, mostly too low, which misses (rev-vdW-DF2 was 26% off, mostly too low, and misses). The 14 free-energy barriers to a layer's decomposition on metals were 51% off, mostly too high, which misses, and is no better than guessing one value for all (rev-vdW-DF2 was 50% off, and misses). The worst was four times too high, in a perfect layer that left its fragments no free site, and 3 more layers gave no value. The 10 chances that a precursor reacts at a collision were 4.2 decades off, too high in 8, which misses, and is no better than guessing one value for all (rev-vdW-DF2 was 4.0 decades off, too high in 8, and misses). About half of those references are our estimates from the dose that saturates a face, whereas the calculation is for its best site. The 12 chances that H₂ or CH₄ reacts at a collision with a metal were 1.6 decades off, too high in 12, which passes (rev-vdW-DF2 was 1.0 decades off, too high in 10, and passes). The 43 full layers' densities were 27% off, which misses. On metals the outcome was right for 42 of 43 molecules that react on heating, and 18 of 27 that leave whole, which misses. Another 5 of its slowest cases hadn't ended. No rate was checked for a precursor of Mo, Ru or Hf, on a native oxide, or for any precursor on a layer. The SiOCH slab may not be in its lowest form. ", "definitions": "Energies are electronic ones, in eV, with no zero-point term. A binding energy, a top and a reaction energy count from the surface and the molecule apart, and are negative where they lie lower. A reaction's top is its highest saddle, or what stands in for one, and its products may lie higher still. Its barrier is that top above the whole molecule's bound state, as it's given. No barrier was searched between that state and the gas or a path's start, so the desorption barrier is taken as the binding's size. A reaction's values are those of the site where its path was followed, and its product may lie lower at another. A table of the fastest reaction's rates takes each method's own fastest at each temperature. But on a layer each reaction's way in from the gas was followed too, and gives the top where it's the harder step. A layer's loss counts from the intact layer, with any co-reactant apart. It's that of one of the better-held molecules, so a weaker one may go sooner, and the last ones later. A method that has no value for it is given r²SCAN+rVV10's in the fates. Those and the uptakes are a freshly dosed layer's, before any co-reactant. A star marks what is bound to the surface, and ·H a molecule or ligand that has taken up a hydrogen.", "rates": {"about": "Rates are by transition-state theory, from each named method's energies on r²SCAN+rVV10's structures, with a value for each temperature. The spread is the range of the methods' logarithms. rev-vdW-DF2 and optB88-vdW are close kin, so their agreement shows little. Gases are ideal, with their translation, rigid rotation, symmetry number and spin. Calculated vibrations are r²SCAN+rVV10's harmonic ones, of the whole molecule and of the surface's light atoms that it engages. A small imaginary one counts as real, and any under 50 cm⁻¹ is raised to that. Estimated vibrations come from a rule of ours, which turns a gas's rigid motions into soft vibrations and is fitted to calculated ones, so their prefactors are only typical ones. On 919 calculated states, most of them outside that fit, it misses the free energy's thermal part by 12% on average (about 13-fold in a rate at 280 °C), and by far more with bulky ligands, so it's shifted to match a like calculated state where there is one. For a bulky precursor that is bonded or reacting on an insulator's layer, that shift instead comes from fits of ours to how tightly its structure is held, made on about 4,000 calculated states. With each face left out in turn, they miss those states' thermal part by 5% on average (about threefold in a rate at 250 °C). They're less sure in the most crowded states, and at a top that is no saddle. On a conductor's layer the same fits are used, and are less sure, since they were made on insulators. They're corrected there by half of their mean miss on the clean face, for that precursor or else for others. Every site is taken to cover 0.2 nm², to match the calculated one, to ignore its neighbours and to trap each molecule that strikes it while it's empty. Desorption follows from that by detailed balance. “At once” marks a constant over kT/h, about 10¹³ s⁻¹, where this theory fails and no spread is given. A reaction's rate is how fast an unreacted site is converted for good, if that were its only reaction. A product can fall back until its by-product leaves, or until a further step uses it up, which is assumed to take a second. Only the time that a site spends unreacted is counted, so a rate can exceed that step's. A layer's group that leaves as a molecule counts as lost only once it's in the gas. The rate includes the wait for a molecule, so it can't exceed the collisions, and methods that all reach that limit may still differ on the barrier. Tunnelling, other conformers and a weakly bound molecule's free gliding are left out, so the spread isn't the whole error. These are single steps on an ideal face, and not rates of growth.", "celsius": [150, 250, 350], "pressures_Pa": {"precursor": 10, "inhibitor": 100, "co-reactant": 100}}, "surfaces": {"oxidised Ru": {"is": "a disordered RuO₂ layer on Ru(0001), with 3.8 OH per nm² (a model of ruthenium's native oxide)", "note": "This is one patch of 1.6 nm², whose sites differ from each other and from other patches', and it has many forms of much the same energy. Its thickness and oxygen content were set, and not calculated. In r²SCAN+rVV10 some of its Ru have weak moments, which weren't checked against a measurement.", "work_function_eV": {"r²SCAN+rVV10": 5.54}}, "SiOCH": {"is": "methylated amorphous SiO₂ (a model of SiOCH), with 2.8 Si–CH₃ and 1.4 OH per nm²", "note": "This is one patch of 1.5 nm² of one glass, whose sites differ from each other and from other patches'. It has strained small rings, and hollows about 5 Å deep. Its methyls are all on top, where a real low-k film also has them inside, and often pores.", "slab's_band_edges_from_the_vacuum_eV": {"r²SCAN+rVV10": {"highest_filled": -7.73, "lowest_empty": -1.43}, "HSE06-D3(BJ)": {"highest_filled": -8.57, "lowest_empty": -1.24}}}}, "precursor_on_the_clean_surfaces": {"SiOCH": {"cell": "1.45 nm², 109 atoms before the gas, 1×1 k-points and 540 eV", "whole_molecule": {"shortest_distances_Å": {"its C to the face's H": 2.1}, "bader_charge_of_the_bound_molecule_e": 0.03, "binding_energy_eV": {"r²SCAN+rVV10": -0.84, "rev-vdW-DF2": -0.77, "optB88-vdW": -1.1, "HSE06-D3(BJ)": -0.97, "ωB97M-V": -0.9, "spread": "0.33 eV (39%)"}, "vibrations": "calculated", "desorption": {"log10_prefactor_per_second_at_250_C": 17.3, "log10_rate_constant_per_second": {"r²SCAN+rVV10": [8.6, 10.3, 11.4], "rev-vdW-DF2": [9.3, 10.9, 11.9], "optB88-vdW": [5.5, 7.8, 9.3], "HSE06-D3(BJ)": [7.0, 9.0, 10.3], "ωB97M-V": [7.8, 9.6, 10.8], "spread": [3.8, 2.6]}}}, "fastest_reaction_by_r²SCAN+rVV10_at_250_C": {"equation": "O–H* + Ru(EtCp)₂ → O–Ru(EtCp)* + EtCpH", "doubts": ["Some of these results are doubtful; see the notes after them."], "sort": "exchange of its EtCp with the face's O–H", "lengths_at_its_top_Å": {"O–H, parting": 1.24, "H–C, forming": 1.35, "Ru–O, forming": 2.17}, "desorption_barrier_of_the_by_product_eV": {"r²SCAN+rVV10": 1.73, "rev-vdW-DF2": 1.62, "optB88-vdW": 1.71, "HSE06-D3(BJ)": 1.57, "ωB97M-V": 1.57, "spread": "0.16 eV (9%)"}, "vibrations": "calculated", "log10_prefactor_per_second_at_250_C": 12.2, "notes_on_the_results": {"doubts": ["A stretch of its way has no located saddle, and a higher one may lie there."]}}}}, "inhibitor_on_the_clean_surfaces": {"oxidised Ru": {"doubts": ["Some of these results are doubtful; see the notes after them."], "whole_molecule": {"shortest_distances_Å": {"its N to the face's Ru": 2.16}, "its_most_stretched_bond": "Si–N, by 7%", "bader_charge_of_the_bound_molecule_e": 0.31, "binding_energy_eV": {"r²SCAN+rVV10": -1.6, "rev-vdW-DF2": -1.3, "optB88-vdW": -1.5, "spread": "0.30 eV (19%)"}, "vibrations": "calculated", "desorption": {"log10_prefactor_per_second_at_250_C": 19.8, "log10_rate_constant_per_second": {"r²SCAN+rVV10": [2.5, 5.8, 8.0], "rev-vdW-DF2": [6.0, 8.7, 10.4], "optB88-vdW": [6.8, 8.8]}}}, "fastest_reaction_by_r²SCAN+rVV10_at_250_C": {"equation": "O–H* + SiMe₃(NMe₂) → O–SiMe₃* + HNMe₂", "sort": "exchange of its NMe₂ with the face's O–H", "lengths_at_its_top_Å": {"O–H, parting": 0.97, "H–N, forming": 3.03, "Si–O, forming": 1.88}, "reaction_energy_with_the_by_product_in_the_gas_eV": {"r²SCAN+rVV10": -0.9, "rev-vdW-DF2": -0.78, "optB88-vdW": -0.87, "spread": "0.12 eV (13%)"}, "the_same_with_the_product_settled_to_a_lower_form_which_the_rates_do_not_use_eV": {"r²SCAN+rVV10": -1.12, "rev-vdW-DF2": -0.94, "optB88-vdW": -1.1, "spread": "0.18 eV (16%)"}, "desorption_barrier_of_the_by_product_eV": {"r²SCAN+rVV10": 1.59, "rev-vdW-DF2": 1.36, "optB88-vdW": 1.51, "spread": "0.23 eV (14%)"}, "vibrations": "calculated and estimated", "log10_prefactor_per_second_at_250_C": 14.9}, "other_reactions": [{"equation": "SiMe₃(NMe₂) → SiC₅H₁₅N(H)*, with what it took from the face in brackets", "r²SCAN+rVV10": {"reaction_energy_eV": -1.49}, "notes_on_the_results": {"doubts": ["No barrier was found.", "At 250 °C its product mostly falls back."]}}, {"equation": "SiMe₃(NMe₂) → C₅H₁₄NSi* + H*, by C–H scission", "r²SCAN+rVV10": {"reaction_energy_eV": -2.32}}], "notes_on_the_results": {"doubts": ["The face has rearranged under the bound molecule, in that 1 of its Ru–O bonds parted. The binding includes that, and no barrier to it was searched for.", "In r²SCAN+rVV10 the sizes of the face's moments grow by 3 μB in all under the bound molecule, and the binding includes that change."]}}, "SiOCH": {"cell": "1.45 nm², 109 atoms before the gas, 1×1 k-points and 540 eV", "whole_molecule": {"shortest_distances_Å": {"its N to the face's H": 1.68}, "bader_charge_of_the_bound_molecule_e": 0.08, "binding_energy_eV": {"r²SCAN+rVV10": -0.84, "rev-vdW-DF2": -0.79, "optB88-vdW": -0.98, "HSE06-D3(BJ)": -0.88, "ωB97M-V": -0.82, "spread": "0.19 eV (23%)"}, "vibrations": "calculated", "desorption": {"log10_prefactor_per_second_at_250_C": 18.2, "log10_rate_constant_per_second": {"r²SCAN+rVV10": [9.3, 11.0, 12.2], "rev-vdW-DF2": [9.9, 11.5, 12.6], "optB88-vdW": [7.6, 9.7, 11.0], "HSE06-D3(BJ)": [8.8, 10.6, 11.8], "ωB97M-V": [9.5, 11.2, 12.3], "spread": [2.3, 1.8, 1.6]}}}, "fastest_reaction_by_r²SCAN+rVV10_at_250_C": {"equation": "O–H* + SiMe₃(NMe₂) → O–SiMe₃* + HNMe₂", "sort": "exchange of its NMe₂ with the face's O–H", "lengths_at_its_top_Å": {"O–H, parting": 1.65, "H–N, forming": 1.05, "Si–O, forming": 2.31}, "reaction_energy_with_the_by_product_in_the_gas_eV": {"r²SCAN+rVV10": -1.0, "rev-vdW-DF2": -0.93, "optB88-vdW": -1.06, "HSE06-D3(BJ)": -1.07, "ωB97M-V": -1.02, "spread": "0.14 eV (14%)"}, "desorption_barrier_of_the_by_product_eV": {"r²SCAN+rVV10": 0.41, "rev-vdW-DF2": 0.4, "optB88-vdW": 0.57, "HSE06-D3(BJ)": 0.46, "ωB97M-V": 0.45, "spread": "0.17 eV (41%)"}, "vibrations": "calculated", "log10_prefactor_per_second_at_250_C": 11.9}}}, "inhibitor_layers": {"oxidised Ru": {"form": "a layer of SiC₃H₉ from SiMe₃(NMe₂), held by Si–O bonds, in place of some of the face's H (SiMe₃(NMe₂) + H* → SiC₃H₉* + C₂H₇N)", "molecules_in_the_cell": 4, "molecules_per_nm2": 2.5, "height_Å": 3.3, "bonds_to_the_face": {"Si–O": {"for_each_molecule": 1.0, "mean_Å": 1.68}}, "share_of_the_face_hidden_from_above": 0.79, "widest_opening_from_above_Å": 2.2, "widest_opening_with_one_missing_Å": 6.3, "face's_protons_left_in_the_cell": {"O–H": 2}, "energy_of_adding_the_first_eV": {"r²SCAN+rVV10": -1.12, "rev-vdW-DF2": -0.94, "optB88-vdW": -1.1, "spread": "0.18 eV (16%)"}, "loss_by_heat": {"equation": "C₃H₉OSi* + H* → C₃H₁₀OSi", "doubts": ["Some of these results are doubtful; see the notes after them."], "note": "In r²SCAN+rVV10 its top is crossed far faster than this, and the rate is set by the escape of what leaves.", "reaction_energy_with_the_by_product_adsorbed_eV": {"r²SCAN+rVV10": 0.34, "rev-vdW-DF2": 0.22, "optB88-vdW": 0.23, "spread": "0.12 eV (35%)"}, "reaction_energy_with_the_by_product_in_the_gas_eV": {"r²SCAN+rVV10": 2.06, "rev-vdW-DF2": 1.59, "optB88-vdW": 1.88, "spread": "0.47 eV (23%)"}, "vibrations": "calculated", "log10_rate_per_molecule_per_second": {"r²SCAN+rVV10": [-4.1, 0.4, 3.4], "rev-vdW-DF2": [1.5, 4.9, 7.2], "optB88-vdW": [-1.9, 2.2, 4.9], "spread": [5.6, 4.5, 3.8]}, "notes_on_the_results": {"doubts": ["The step C₃H₉OSi* + H* → C₃H₁₀OSi uses up a cell's 2 remaining acidic H, so by itself it can take at most 2 of its 4 molecules, and only thins the layer.", "The layer is crowded, in that its weakest molecule gains 0.6 eV less than a lone one in r²SCAN+rVV10. Any one molecule's loss can relieve that, so a fast loss may only thin the layer."]}}, "loss_by_H₂": {"equation": "C₃H₉OSi* + H₂ → C₃H₁₀OSi + H*", "doubts": ["An estimate of a top's vibrations is raised by 0.07 eV at 500 K, which is the median excess of the calculated ones in like losses.", "Some of these results are doubtful; see the notes after them."], "reaction_energy_with_the_by_product_in_the_gas_eV": {"r²SCAN+rVV10": 0.86, "rev-vdW-DF2": 0.63, "optB88-vdW": 0.95, "spread": "0.32 eV (37%)"}, "vibrations": "calculated and estimated", "log10_rate_per_molecule_per_second": {"r²SCAN+rVV10": [-1.2, 0.4, 1.2], "rev-vdW-DF2": [-0.7, 0.2, 0.9], "optB88-vdW": [-2.3, -0.1, 1.0], "spread": [1.6, 0.5, 0.3]}, "notes_on_the_results": {"doubts": ["Its top has no imaginary vibration among the atoms that were moved, so it's very flat, or needs more of the face to move.", "One of its bonds parts where no saddle was located, so its saddle is that of another stage.", "This is of H₂'s binding. No bound state of the whole molecule was found.", "The layer is crowded, in that its weakest molecule gains 0.6 eV less than a lone one in r²SCAN+rVV10. Any one molecule's loss can relieve that, so a fast loss may only thin the layer."]}}}, "SiOCH": {"form": "a layer of SiC₃H₉ from SiMe₃(NMe₂), held by Si–O bonds, in place of some of the face's H (SiMe₃(NMe₂) + H* → SiC₃H₉* + C₂H₇N)", "doubts": ["Some of these results are doubtful; see the notes after them."], "molecules_in_the_cell": 1, "molecules_per_nm2": 0.7, "bonds_to_the_face": {"Si–O": {"for_each_molecule": 1.0, "mean_Å": 1.65}}, "share_of_the_face_hidden_from_above": 0.2, "widest_opening_from_above_Å": 10.4, "face's_protons_left_in_the_cell": {"O–H": 1}, "energy_of_adding_the_first_eV": {"r²SCAN+rVV10": -1.0, "rev-vdW-DF2": -0.94, "optB88-vdW": -1.09, "HSE06-D3(BJ)": -1.1, "ωB97M-V": -1.03, "spread": "0.16 eV (16%)"}, "loss_by_H₂": {"equation": "C₃H₉Si* + H₂ → C₃H₁₀Si + H*", "reaction_energy_with_the_by_product_in_the_gas_eV": {"r²SCAN+rVV10": 1.37, "rev-vdW-DF2": 1.31, "optB88-vdW": 1.5, "HSE06-D3(BJ)": 1.38, "ωB97M-V": 1.38, "spread": "0.19 eV (14%)"}, "vibrations": "calculated", "log10_rate_per_molecule_per_second": {"r²SCAN+rVV10": [-27.3, -21.4, -17.4], "rev-vdW-DF2": [-26.5, -20.7, -16.8], "optB88-vdW": [-27.1, -21.2, -17.2], "HSE06-D3(BJ)": [-27.5, -21.5, -17.5], "ωB97M-V": [-28.8, -22.6, -18.4], "spread": [2.3, 1.9, 1.6]}}, "notes_on_the_results": {"doubts": ["One more molecule can be added, and only our criterion on its energy stops the layer there."]}}}, "precursor_on_a_full_layer": {"oxidised Ru": {"note": "These take the layer as given, though r²SCAN+rVV10 doesn't show it to stay at 250 or 350 °C.", "not_searched": ["The clean face's reaction Ru(EtCp)₂ → Ru(EtCp)* + EtCp* wasn't searched here."], "whole_molecule": {"height_of_its_Ru_above_the_undisturbed_layer's_highest_heavy_atom_Å": 2.3, "bader_charge_of_the_bound_molecule_e": 0.11, "binding_energy_eV": {"r²SCAN+rVV10": -0.71, "rev-vdW-DF2": -0.62, "optB88-vdW": -0.94, "spread": "0.32 eV (45%)"}, "vibrations": "estimated", "desorption": {"log10_prefactor_per_second_at_250_C": 18.2, "log10_rate_constant_per_second": {"r²SCAN+rVV10": [11.1, 12.5, "at once"], "rev-vdW-DF2": [12.1, "at once", "at once"], "optB88-vdW": [8.4, 10.3, 11.5], "spread": [null, null]}}}, "other_reactions": [{"equation": "O–H* + Ru(EtCp)₂ → O–Ru(EtCp)* + EtCpH", "doubts": ["Some of these results are doubtful; see the notes after them."], "r²SCAN+rVV10": {"reaction_energy_with_the_by_product_in_the_gas_eV": 2.16}, "notes_on_the_results": {"doubts": ["Its saddle wasn't followed down to the reactants and the products.", "The search drew one of the face's own O atoms 2.1 Å up, and the energies include that. No barrier to that was calculated.", "The search drew one of the face's own O atoms 2.2 Å up in the products, and the energies include that. No barrier to that was calculated.", "Other bonds changed too, or an inhibitor was pushed up, and the energies include that."]}}]}, "SiOCH": {"cell": "1.45 nm², with 121 atoms in the slab and its layer, 1×1 k-points and a cutoff of 540 eV", "whole_molecule": {"shortest_distances_Å": {"its C to the face's H": 2.61}, "height_of_its_Ru_above_the_undisturbed_layer's_highest_heavy_atom_Å": 0.3, "bader_charge_of_the_bound_molecule_e": 0.01, "binding_energy_eV": {"r²SCAN+rVV10": -0.72, "rev-vdW-DF2": -0.67, "optB88-vdW": -0.98, "HSE06-D3(BJ)": -0.82, "ωB97M-V": -0.82, "spread": "0.31 eV (43%)"}, "vibrations": "estimated", "desorption": {"log10_prefactor_per_second_at_250_C": 18.2, "log10_rate_constant_per_second": {"r²SCAN+rVV10": [10.9, 12.4, "at once"], "rev-vdW-DF2": [11.6, 12.9, "at once"], "optB88-vdW": [7.9, 9.9, 11.2], "HSE06-D3(BJ)": [9.7, 11.4, 12.5], "ωB97M-V": [9.7, 11.4, 12.5], "spread": [3.0, null]}}}, "fastest_reaction_by_r²SCAN+rVV10_at_250_C": {"equation": "O–H* + Ru(EtCp)₂ → O–Ru(EtCp)* + EtCpH", "sort": "exchange of its EtCp with the face's O–H", "lengths_at_its_top_Å": {"O–H, parting": 1.26, "H–C, forming": 1.35, "Ru–O, forming": 2.14}, "reaction_energy_with_the_by_product_in_the_gas_eV": {"r²SCAN+rVV10": 2.46, "rev-vdW-DF2": 2.47, "optB88-vdW": 2.09, "HSE06-D3(BJ)": 2.47, "ωB97M-V": 2.47, "spread": "0.38 eV (15%)"}, "desorption_barrier_of_the_by_product_eV": {"r²SCAN+rVV10": 1.43, "rev-vdW-DF2": 1.43, "optB88-vdW": 1.5, "HSE06-D3(BJ)": 1.28, "ωB97M-V": 1.28, "spread": "0.22 eV (15%)"}, "vibrations": "estimated", "log10_prefactor_per_second_at_250_C": 12.8}}}, "precursor_on_a_layer_with_one_molecule_missing": {"oxidised Ru": {"note": "These take the layer as given, though r²SCAN+rVV10 doesn't show it to stay at 250 or 350 °C.", "doubts": ["Some of these results are doubtful; see the notes after them."], "not_searched": ["The clean face's reaction Ru(EtCp)₂ → Ru(EtCp)* + EtCp* wasn't searched here."], "whole_molecule": {"shortest_distances_Å": {"its H to the face's O": 2.06}, "height_of_its_Ru_above_the_undisturbed_layer's_highest_heavy_atom_Å": 1.2, "bader_charge_of_the_bound_molecule_e": 0.26, "binding_energy_eV": {"r²SCAN+rVV10": -0.9, "rev-vdW-DF2": -0.76, "optB88-vdW": -1.09, "spread": "0.33 eV (37%)"}, "vibrations": "estimated", "desorption": {"log10_prefactor_per_second_at_250_C": 18.2, "log10_rate_constant_per_second": {"r²SCAN+rVV10": [8.8, 10.6, 11.8], "rev-vdW-DF2": [10.5, 12.0, 13.0], "optB88-vdW": [6.6, 8.8, 10.3], "spread": [3.9, 3.2, 2.7]}}}, "other_reactions": [{"equation": "O–H* + Ru(EtCp)₂ → O–Ru(EtCp)* + EtCpH", "doubts": ["Some of these results are doubtful; see the notes after them."], "r²SCAN+rVV10": {"reaction_energy_with_the_by_product_in_the_gas_eV": 0.81}, "notes_on_the_results": {"doubts": ["Its saddle wasn't followed down to the reactants and the products.", "Other bonds changed too, or an inhibitor was pushed up, and the energies include that."]}}], "notes_on_the_results": {"doubts": ["Other bonds changed too, or an inhibitor was pushed up, and the energies include that."]}}, "SiOCH": "The cell holds one molecule, so this is the clean surface."}, "comparison": {"about": "These are calculated steps on ideal slabs, and no forecast of whether or where a film grows, even where the methods agree. A rule that we built on such steps called 22 of 50 published cases of selective deposition rightly (44%), where always saying “no selectivity” gets 25. What follows comes from the same states as the rates above. The precursor's uptake is how often an empty site gains it for at least a second. Where the bound molecule stays that long, every collision is assumed to count, less any that a calculated saddle before that state turns back. Otherwise it's the collisions times the chance of its likeliest reaction that leaves its central atom there. It has a range where a product can fall back or carry that atom off, or where the whole molecule, if it ignored its neighbours, would fill most sites but leaves within a second, as the further step that uses that state up takes a second or no time. Where r²SCAN+rVV10 has a by-product leave within that second, its calculated exit is the further step, and gives no range. By our own criterion the inhibitor stays where a lone molecule takes the layer's form within 100 s at 100 Pa, and then can't return to the gas within a second. A form that loses an H to a metal, or an acidic one to a bare metallic nitride's N or a metal's adsorbed O (whose hop to the metal is assumed), stays instead unless it's over 0.2 eV uphill in free energy, with that H adsorbed or gone as H₂ at 0.1 Pa, and always where we lack the H's energy. The layer is then taken to be complete, unless heat removes one of its molecules, or takes one over the top of a scission on a metal (other than a β hydrogen's), within a second, which may only thin it, and the precursor then has no rate. Nor has it where a form that wouldn't last crosses such a top, or loses one of two fragments other than H, sooner than it returns to the gas. Otherwise, where no form stays the surface is taken to be clean, though a few molecules may still break there, and where only another form does, whose layer wasn't calculated, the precursor has no rate. A layer is full by our own cut-off on what a further molecule gains, and a missing molecule's site is as it was before the inhibitor came. Further bonds, cross-links and reactions of a molecule's leftover ligands are left out, and only a few sorts of loss were searched. A form that has given off a by-product is assumed not to return, though on a hydroxylated oxide it might, by taking a neighbouring OH's proton.", "the_inhibitor's_fate": {"oxidised Ru": {"r²SCAN+rVV10": ["stays", "is thinned by heat", "is thinned by heat"], "rev-vdW-DF2": ["is thinned by heat", "is thinned by heat", "is thinned by heat"], "optB88-vdW": ["stays", "is thinned by heat", "is thinned by heat"]}, "SiOCH": {"note": "These leave out its decomposition, which has no calculated rate.", "r²SCAN+rVV10": ["stays", "stays", "stays"], "rev-vdW-DF2": ["stays", "stays", "stays"], "optB88-vdW": ["stays", "stays", "stays"], "HSE06-D3(BJ)": ["stays", "stays", "stays"], "ωB97M-V": ["stays", "stays", "stays"]}}, "log10_of_the_precursor's_uptake_on_oxidised Ru_over_that_on_SiOCH": {"without the inhibitor": {"r²SCAN+rVV10": ["18.7 to 22.7", 17.6, "12.0 to 14.4"], "rev-vdW-DF2": ["16.8 to 19.8", "13.3 to 15.1", "8.3 to 12.0"], "optB88-vdW": ["14.4 to 18.1", 13.7, "8.6 to 11.9"], "spread": [4.6, 4.3]}}, "at_250_C": {"the inhibitor": "By r²SCAN+rVV10, on oxidised Ru the inhibitor is thinned by heat, and on SiOCH it stays. On oxidised Ru heat removes a better-held molecule of the layer in very roughly 10^0 s (C₃H₉OSi* + H* → C₃H₁₀OSi, +2.1 eV), but that uses up the acidic H, and so only thins it. What that leaves can differ from the calculated gap. On oxidised Ru H₂ removes a better-held molecule of the layer in very roughly 10^0 s (C₃H₉OSi* + H₂ → C₃H₁₀OSi + H*, +0.9 eV), which may only thin it, as it's crowded. What that leaves can differ from the calculated gap. On SiOCH one more molecule would still lower the free energy, by about 0.4 eV, so a real layer may be denser, and may block better. On SiOCH the layer that we call full hides only 20% of the face, not counting any groups of the face's own. On SiOCH no rate is given for the layer's loss by heat.", "without the inhibitor": "By r²SCAN+rVV10, on oxidised Ru the precursor is taken up by reacting (Ru(EtCp)₂ → C₁₄H₁₇Ru* + H*, by C–H scission), at very roughly 10^3 s⁻¹. On oxidised Ru the top is approximate, so the rate is rough. On SiOCH the precursor is taken up by reacting (O–H* + Ru(EtCp)₂ → O–Ru(EtCp)* + EtCpH), at under 10^-10 s⁻¹. On SiOCH part of that reaction's way has no calculated top, so the rate may be too high. Its calculated uptake is at least tenfold faster on oxidised Ru by all 3 methods."}}, "run_times": {"about": "Measured hours of all the calculations that this pair draws on, most of which other records share. A card is a GPU.", "programs": ["dft", "dft", "PET-MAD-S 1.6.0", "PET-OMat-S 1.0.0", "dft-python", "dft-python", "simple-dftd3 1.7"], "r²SCAN+rVV10": {"core_hours": 6106.35, "card_hours": 7.91}, "rev-vdW-DF2": {"core_hours": 337.53}, "optB88-vdW": {"core_hours": 448.83}, "HSE06-D3(BJ)": {"core_hours": 0.42, "card_hours": 0.15}, "ωB97M-V": {"core_hours": 1.03, "card_hours": 0.32}, "searches, and other runs": {"core_hours": 2074.33, "card_hours": 0.2}}}